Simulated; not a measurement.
{"formula": "C11H8CdClN3S", "space_group": "P-1", "property": "spin–orbit splittings at the band edges", "method": {"name": "r²SCAN with spin–orbit coupling", "program": "dft", "known_error": "In our tests on 11 semiconductors with no atom heavier than tellurium, r²SCAN's split-off energies were typically 5% under the measured ones (in Carrier and Wei, arXiv:cond-mat/0403409), while its gaps are usually too narrow, and its spin splittings have had only one test against measurement (Sakano et al., arXiv:1205.3005)."}, "notes": ["The bands, and so the gap, were made self-consistent with spin–orbit coupling, with no atom moved.", "The crystal has an inversion, which with time reversal keeps every level twofold, so no band's spins are split.", "Coordinates of k are in the reciprocal axes of the conventional cell.", "The remaining notes are on the crystal's structure and ground state.", "The gap in r²SCAN+rVV10 is typically 20 to 30% too narrow, by our tests."], "values": {"r²SCAN_gap_without_the_coupling_eV": 2.77, "r²SCAN_gap_with_the_coupling_eV": 2.77, "valence_top_at": "zone-boundary point k = (0.5, −0.5, 0)", "conduction_bottom_at": "zone-boundary point k = (0, 0, 0.5)", "valence_spin_splitting_meV": 0, "valence_spin_splitting_coefficient_α_eV_Å": 0, "conduction_spin_splitting_meV": 0, "conduction_spin_splitting_coefficient_α_eV_Å": 0}, "structure": {"cell": {"a": 7.56, "b": 9.268, "c": 9.466, "alpha": 104.42, "beta": 105.48, "gamma": 105.06}, "sites": [["Cd", "2i", 0.0216, 0.2917, 0.4163], ["C", "2i", 0.0567, 0.3059, 0.0907], ["C", "2i", 0.1064, 0.8455, 0.9543], ["C", "2i", 0.1085, 0.3643, 0.9798], ["C", "2i", 0.2123, 0.9397, 0.1101], ["C", "2i", 0.2211, 0.0188, 0.4836], ["C", "2i", 0.2723, 0.4999, 0.0287], ["C", "2i", 0.2767, 0.0348, 0.8735], ["C", "2i", 0.3171, 0.5117, 0.2903], ["C", "2i", 0.352, 0.0869, 0.1461], ["C", "2i", 0.3807, 0.5747, 0.1866], ["C", "2i", 0.3835, 0.1365, 0.0255], ["N", "2i", 0.1425, 0.8931, 0.8386], ["N", "2i", 0.1598, 0.3815, 0.244], ["N", "2i", 0.2056, 0.1425, 0.4882], ["H", "2i", 0.0242, 0.3061, 0.8563], ["H", "2i", 0.1859, 0.8996, 0.2028], ["H", "2i", 0.2991, 0.0661, 0.775], ["H", "2i", 0.3116, 0.5435, 0.9411], ["H", "2i", 0.3944, 0.5672, 0.4153], ["H", "2i", 0.4349, 0.1618, 0.2666], ["H", "2i", 0.4903, 0.2512, 0.0497], ["H", "2i", 0.5121, 0.6789, 0.2316], ["S", "2i", 0.2512, 0.8492, 0.477], ["Cl", "2i", 0.2278, 0.547, 0.6512]], "relaxed_in": "r²SCAN+rVV10", "starting_structure": "a measured one from the Crystallography Open Database"}, "ground_state": {"method": "r²SCAN+rVV10", "program": "dft", "energy_above_hull_meV_per_atom": 235, "magnetic_order": "none"}, "notes_on_the_results": {"notes": ["Without the coupling, neither edge is a threefold level that lies clear of the other bands, so no split-off energy is given.", "The remaining notes are on the crystal's structure and ground state.", "Its volume ends 5% smaller than in the measured structure from which it began. The calculation leaves out thermal and zero-point expansion."]}, "run_times": {"this_property": ["r²SCAN single point, 2 runs (50 atoms): 8 s (18 k-points) and 23 s (80 k-points) on 16 vCPUs (AMD EPYC).", "r²SCAN single point with band energies, 2 runs (50 atoms, 18 k-points): 18 s (bands at 53 k-points) and 31 s (bands at 77 k-points) on 16 vCPUs (AMD EPYC).", "r²SCAN+SOC single point with band energies (50 atoms, 18 k-points, with a search for the band edges over many further k-points): 42 s on 16 vCPUs (AMD EPYC).", "Together these used 33 vCPU-minutes."]}}